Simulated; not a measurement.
{"formula": "LaCu2Zn", "space_group": "P6_3/mmc", "property": "orbital make-up of the electronic states", "method": {"name": "r²SCAN, with Löwdin's projections of the states", "program": "our DFT code", "known_error": "In our tests on 61 crystals, our DFT code and VASP agreed within 0.05 eV on a centre and 1 point on a share nine times in ten, but another choice of orbitals often changes a share by 10 to 60% of itself, and typically moves a centre by 0.1 eV, or by 0.3 for an early metal's d and 0.7 for a metal's p."}, "notes": ["Our DFT code projects the states on free atoms' orbitals, made orthogonal by Löwdin's method, and our own script averages over energy, so counts and shares are approximate.", "A shell's centre is the mean energy of the middle 80% of its filled states, over all its element's atoms, and its marks are the means around their 10% and 90% points. Its count includes its share of the bonds, so a formally empty shell has one too.", "In our tests against measurement (in arXiv:1505.05245 and arXiv:2007.11150), r²SCAN put the d states of Zn and Cd 1.6 to 3.2 eV too high.", "Energies are from the Fermi level, and states are counted down to −12 eV, or −17 for La 5d and Zn 3d. A shell may have gaps between its marks, so its centre is a mean and needn't be a level. Weight in a distant band can pull a mark far out, and the centre too.", "Densities of states are of both spins, and are converged to about 5%, except beside narrow peaks and in dips. Those at the Fermi level are averaged over about 0.1 eV, so beside a steep edge they take in its tail.", "The rest of the states lies in shells that aren't named, such as most elements' outer s, or in no orbital, as between the atoms. Most metals' empty p shells aren't projected on, so their neighbours' counts and shares take in part of that weight.", "The d shell of La is wide enough to take in part of the neighbours' states, so its weight in the filled states and at the Fermi level can be too high.", "The f shell of La is empty in the free atom, so its count is mixed in from other states, and its weight in the filled states and at the Fermi level depends much on the projection."], "structure": {"cell": {"a": 4.287, "c": 9.679}, "sites": [["La", "2c", "1/3", "2/3", 0.25], ["Cu", "4f", "1/3", "2/3", 0.5477], ["Zn", "2a", 0, 0, 0]], "relaxed_in": "r²SCAN", "starting_structure": "a calculated one from the Alexandria database"}, "values": {"filled_shells": {"La 5d": {"electrons_per_atom": 2.5, "centre_eV": -2.09, "lower_mark_eV": -5.4, "upper_mark_eV": -0.2}, "La 4f": {"electrons_per_atom": 0.2, "centre_eV": -1.87, "lower_mark_eV": -4.3, "upper_mark_eV": -0.1}, "Cu 3d": {"electrons_per_atom": 9.7, "centre_eV": -3.29, "lower_mark_eV": -4.0, "upper_mark_eV": -2.6}, "Zn 3d": {"electrons_per_atom": 10.0, "centre_eV": -7.4, "lower_mark_eV": -7.6, "upper_mark_eV": -7.1}}, "states_at_the_fermi_level_per_eV_per_atom": 0.64, "mean_states_per_eV_per_atom_in_ranges_from_the_fermi_level": {"−1.5 to 0 eV": 0.47, "−0.3 to 0 eV": 0.73, "0 to 0.3 eV": 0.54, "0 to 1.5 eV": 0.61}, "shares_at_the_fermi_level_percent": {"La 5d": 54, "Cu 3d": 7, "La 4f": 5, "the rest": 34}, "states_at_the_fermi_level_per_eV_per_atom_of_its_element": {"La 5d": 1.38, "La 4f": 0.12, "Cu 3d": 0.092, "Zn 3d": 0.011}}, "ground_state": {"method": "r²SCAN", "program": "our DFT code", "energy_above_hull_meV_per_atom": 17, "magnetic_order": "none"}, "notes_on_the_results": {"notes": ["Within 1.5 eV of the Fermi level the density of states, per eV and atom and averaged over about 0.1 eV, is highest (1.19) at the upper end of that range. Within 1.5 eV of the Fermi level it is lowest (0.24) at +1.15 eV."]}, "run_times": {"this_property": ["Our DFT code, r²SCAN single point with density of states (8 atoms, 400 k-points, 2,268-point k-mesh for the density of states): 43 s on 4 vCPUs (AMD EPYC)."]}}